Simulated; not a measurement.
{"material": "amorphous Al₀.₅Hf₀.₅O₁.₅N₀.₁₇ on 4H-SiC", "family": "amorphous insulators on GaN and silicon carbide", "design": {"channel": "4H-SiC", "host": "Al", "guest": "Hf", "share": 0.5, "nitrogen": 0.1}, "what": "band alignment of amorphous Al₀.₅Hf₀.₅O₁.₅N₀.₁₇ on 4H-SiC(0001)", "method": "The line-up is the mean of 10 stacks in r²SCAN, and the insulator's edges are the median of 6 vibrating cells in dielectric-dependent PBE0. All were quenched with the learned potential PET-MAD. The channel's edges are HSE06's, with spin–orbit coupling. The code is our DFT code, but for the channel's lattice and spin–orbit shift and the permittivity, which are VASP's. The interfaces are abrupt, with no interlayer. A stack has a gap if r²SCAN gives it over 0.3 eV at its one k-point. The others are averaged in, and the barriers are unsound if they are the majority. The optical permittivity is from r²SCAN in VASP.", "check_against_measurements": {"summary": "Barriers for holes were compared with 18 photoemission values from three groups, mostly of simple oxides on GaN. A change of insulator within one group's values was 0.63 eV off, against 1.03 eV for predicting no change, but among the metal oxides alone it was hardly better than predicting no change. Barriers for electrons failed the same check (1.6 eV off, no better than no change), and oxynitrides, the interface's own dipole and the other properties are unchecked.", "properties": {"barrier for holes": {"bar": "missed, with an error in a change of 0.63 eV, where 0.5 was allowed and predicting no change gives 1.03", "least_change_taken_as_resolved": "0.65 eV"}}, "failed": {"barrier for electrons": "an error in a change of 1.63 eV, against a bar of 0.50 and 1.60 for predicting no change"}}, "known_limit": "Against 12 measured cases on GaN and SiC, ten of this method's conduction edges were within about 0.8 eV, as often high as low. MgO's was about 3 eV too low, and that of an oxide of Al and Ti 1.5 eV too high. So a change in the barrier for electrons between insulators was no better than predicting none.", "caveats": ["By our own rule, a cell is partly crystallised if its cations' strongest Bragg peak is over half a perfect crystal's. Glassy ones have 0.15 to 0.4 of it, and some lie between.", "The hybrid's gaps of these glasses can miss those of real films by about 2 eV either way. Silica's is 9.9 eV against a measured 8.9 (Afanas'ev and Stesmans, 2000), and MgO's barriers on GaN are 2.3 eV for holes and 0.1 for electrons, against a measured 1.2 and 2.8 (Supardan and colleagues, 2019)."], "against_photoemission": "This very pair wasn't compared. In the check's Al₂Hf₂O₇ on 4H-SiC, the insulator's conduction edge over the channel's valence edge is 0.24 eV below one group's measured value, and the barrier for holes is 1.01 eV above one group's measured value. Nitrogen moves the valence edge, and this design may miss by another amount.", "percent_of_stacks_with_a_gap": 100.0, "channel_gap_ev": 3.137, "values": {"electron_barrier_ev": 0.97, "hole_barrier_ev": 1.64, "insulator_gap_ev": 5.746, "density_g_cm3": 6.534, "optical_permittivity": 3.666}, "standard_errors_of_sampling": {"electron_barrier_ev": 0.089, "hole_barrier_ev": 0.124, "insulator_gap_ev": 0.115, "density_g_cm3": 0.053, "optical_permittivity": 0.03}, "partly_crystallised_but_counted_with_the_rest": {"stacks": "0 of 10", "cells_of_the_glass": "0 of 6"}, "definitions": "The barrier for holes is the channel's valence edge less the insulator's, and that for electrons is the insulator's conduction edge less the channel's. By our own rule, the glass's valence edge passes over one filled level for every 20 anions, which in oxides usually puts it 0.2 to 0.7 eV under the highest, and with nitrogen can put it further. Its conduction edge passes over up to as many empty levels that are spread over fewer than ten atoms.", "run_times": ["r²SCAN and HSE06 on the channel's crystal in our DFT code (8 atoms): 8 s on 16 vCPUs (Intel Xeon).", "melt, quench and vibrations of the glass with PET-MAD, 6 runs (112 atoms): 1,191 to 1,265 s each on 4 vCPUs (Intel Xeon).", "r²SCAN relaxation of the glass in our DFT code, 6 runs (112 atoms): 150 to 450 s each on 16 vCPUs (AMD EPYC).", "levels of the glass in our DFT code, once with HSE06 and twice with dielectric-dependent PBE0, 6 runs (112 atoms): 351 to 1,227 s each on 16 vCPUs (AMD EPYC, Intel Xeon).", "melt and quench of the insulator on the channel with PET-MAD, 10 runs (286 atoms): 765 to 1,638 s each on 16 vCPUs (AMD EPYC, Intel Xeon).", "r²SCAN relaxation of the stack in our DFT code, 10 runs (382 atoms): 304 to 723 s each on 16 vCPUs (Intel Xeon)."]}